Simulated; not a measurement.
{"subject": "Diffusion of one W adatom on Ti(0001) under 3% of biaxial tension", "series": ["Adatoms on Ti(0001) under 3% of biaxial tension, in which the adatom changes", "W adatoms on Ti(0001), under strain, in which the biaxial strain changes"], "substrate": "The cell has Ti₆₄ and one adatom, in 11.95 × 11.95 Å at 60°, and is 22.2 Å high. It was cut from the hcp crystal (a = 2.901 Å in PBEsol, and r²SCAN+rVV10's c/a of 1.580), with close-packed rows along x, and its lowest 32 atoms are held. In PBEsol the slab's moments of over 0.3 μB are of both signs. The clean slab was relaxed in each semilocal method, also from one random shake, which found nothing lower by over 0.02 eV. No other reconstruction was tried, whatever the real face does.", "method": {"PBEsol": "Plane-wave PAW in the DFT code, with a cutoff of 420 eV (the middle of a smooth one), 3 × 3 k-points centred on Γ, Gaussian smearing of 0.15 eV extrapolated to zero, and a dipole correction. Spin is collinear, with a free moment. Each site and saddle is converged to 0.03 eV/Å on DFT's own forces, and each saddle's DFT curvature along its path is negative or nearly zero, unless a doubt says otherwise. Forces had an SCF tolerance of 1e-6 eV an atom, which is looser than the default. Each energy had the default, and the program's search for lower electronic states. In a magnetic slab that search keeps the order of the slab's moments.", "r²SCAN+rVV10": "Converged in the same way at its own lattice constant (+0.9%), with a cutoff of 450 eV. PBEsol's points didn't give its barriers, so it had a search of its own, from those paths.", "RPBE": "Converged in the same way at its own lattice constant (+2.3%), with a cutoff of 420 eV. PBEsol's points didn't give its barriers, so it had a search of its own, from those paths.", "search": "The learned potential PET-MAD-S v1.6.0, corrected to this case's 39 PBEsol points, proposed the structures. From 6 unlike places it found 1 site and traced 2 paths between sites, and 2 exchanges with one surface atom, of which DFT followed the lowest if it came within about 0.6 eV of the hops. Every energy here is DFT's, but which sites a saddle joins, and the stability of each point in other directions, rest on that corrected potential.", "left_out": "The energies have no zero-point or thermal part, and no spin–orbit coupling. The cell is neutral, and the surface has no defects but those named."}, "known_errors": ["No measurement on a strained, capped, alloyed or partly covered metal was compared. Against 87 measured barriers on flat faces, mostly of metals, r²SCAN+rVV10's median error is 26% (0.08 eV), more often too high than too low, which misses our mark of 20%. Between cases that share an adatom or a substrate and differ by over 0.1 eV, it has the right order in 169 of 186 pairs, with a mean error of 47% of the mean difference. The measurements have errors too, and those of different laboratories sometimes differ severalfold. On the 67 that all three have, the median errors are 25% in r²SCAN+rVV10, 26% in PBEsol and 19% in RPBE.", "Against 26 measured adsorption energies of metal atoms, nearly all on metals, r²SCAN+rVV10's median error is 26% (0.53 eV; always guessing the measured median gives 15%), and it binds too strongly in 21. That misses our mark of 10%.", "A harder search from other starts, begun on another potential, was made for 24 random cases of this sort. It changed none of 31 barriers by over 0.03 eV, and 2 more had a value in only one of the searches. Rearranged structures are only met by chance, and it met one over 0.1 eV below the usual search's lowest in 1 of those cases. In one its lowest site was 1.6 eV (20%) higher.", "In 15 random cases on flat metals, two more layers with a finer k-mesh and more vacuum changed barriers by a mean of 0.01 eV (2% of their mean size) and at most 0.03 eV, and adsorption energies by a mean of 0.04 eV (1% or less of their mean size) and at most 0.14 eV. In 1 case the larger cell gave no barrier. In one more the two cells' lowest sites were unlike structures, 2.8 eV apart.", "In 11 random cases on flat metals, a wider cell changed barriers by a mean of 0.01 eV (3% of their mean size) and at most 0.07 eV, and adsorption energies by a mean of 0.04 eV (1% of their mean size) and at most 0.11 eV. In one more the two cells' lowest sites were unlike structures, 1.1 eV apart."], "meanings": "An adsorption energy is from the clean slab and the free atom, and is negative where the atom binds. A barrier for hopping is the highest saddle on the lowest route that was found from the adatom's lowest site to a copy of it, less that site's energy. A structure counts as rearranged, and not as a site, if an atom of the slab has left its place, or if the adatom lies over 2 Å below where it would touch the slab from above (by covalent radii). In an exchange the adatom takes a surface atom's place, and that atom becomes the adatom. Its barrier also counts from the lowest site.", "energies_eV": {"barrier for hopping, in the easiest direction": {"PBEsol": 0.161, "r²SCAN+rVV10": 0.128, "RPBE": 0.142}, "barrier for exchange with a surface atom": {"PBEsol": 0.214, "r²SCAN+rVV10": 0.496}, "adsorption energy": {"PBEsol": -6.767, "r²SCAN+rVV10": -5.385, "RPBE": -5.361}, "energy after an exchange, from the adatom's lowest site": {"PBEsol": -1.399}}, "not_found": ["The barrier for exchange with a surface atom isn't given in RPBE, as RPBE's lowest route misses PBEsol's saddle, though it converged that at 0.51 eV. That route's top lies 0.60 eV above the site."], "agreement_between_methods": ["The barrier for hopping spans 0.033 eV among these 3 methods, or 23% of their mean size.", "The adsorption energy spans 1.406 eV among these 3 methods, or 24% of their mean size.", "Of the easiest hop and exchange, the easiest hop is lower in PBEsol and r²SCAN+rVV10.", "They agree on the sign of each energy that more than one of them gives."], "rates_per_second": {"about": "At 25, 100, 250 and 400 °C, for crossing one copy of that saddle from the site that its barrier counts from, by transition-state theory with no tunnelling or recrossing. The prefactors haven't been checked against measurements, and an error of 0.1 eV in a barrier changes a rate 49-fold at 25 °C and 5.6-fold at 400 °C.", "hopping, in the easiest direction": {"prefactor": "6.2e12, 7.8e12, 1.1e13, 1.4e13 (assumed to be kT/h, so these rates may be tenfold off or more)", "note": "The barrier is under 3 kT from 250 °C in r²SCAN+rVV10, and from 400 °C in PBEsol and RPBE. The motion is then no longer by separate hops, and the rate is only a scale.", "PBEsol": "1.2e10, 5.2e10, 3.1e11, 8.7e11", "r²SCAN+rVV10": "4.3e10, 1.5e11, 6.4e11, 1.5e12", "RPBE": "2.5e10, 9.4e10, 4.7e11, 1.2e12", "fastest_over_slowest": "3.6, 2.8, 2.1, 1.8"}, "exchange with a surface atom": {"prefactor": "6.2e12, 7.8e12, 1.1e13, 1.4e13 (assumed to be kT/h, so these rates may be tenfold off or more)", "PBEsol": "1.5e9, 1.0e10, 9.5e10, 3.5e11", "r²SCAN+rVV10": "2.6e4, 1.6e6, 1.8e8, 2.7e9", "fastest_over_slowest": "5.8e4, 6.4e3, 5.2e2, 1.3e2"}}, "routes_in_PBEsol": {"barrier for hopping, in the easiest direction": "Routes of this height span the whole plane. On the corrected potential one of them has 2 moves, of 1.4 and 1.6 Å, and advances by (-3.0, 0.0) Å.", "barrier for exchange with a surface atom": "On the corrected potential the Ti atom that is pushed out ends 2.3 Å from where the adatom was."}, "sites_and_saddles_in_PBEsol": {"lowest site": {"place": "a bridge", "nearest_neighbours_A": "2 Ti at 2.38, 1 Ti at 2.61, 1 Ti at 2.76", "height_over_the_clean_slab's_outermost_atom_A": 1.5, "most_displaced_atom_of_the_slab": "Ti, by 0.32 Å", "adatom's_Hirshfeld_moment_muB_along_the_top_layer's": -0.02, "change_in_the_work_function_eV": -0.1, "atoms_around_the_adatom_A": "W 0.00 0.00 0.00; Ti -1.61 0.15 -1.74; Ti 1.61 0.15 -1.74; Ti 0.00 -2.20 -1.41; Ti 0.00 2.42 -1.32; Ti 0.00 0.96 -3.76; Ti -2.92 -2.49 -1.44; Ti 2.93 -2.49 -1.44"}, "saddle of the hop": {"energy_over_the_lowest_site_eV": 0.161, "place": "0.6 Å from an hcp hollow (above an atom of the second layer)", "nearest_neighbours_A": "1 Ti at 2.32, 2 Ti at 2.52", "height_over_the_clean_slab's_outermost_atom_A": 1.45, "most_displaced_atom_of_the_slab": "Ti, by 0.49 Å", "adatom's_Hirshfeld_moment_muB_along_the_top_layer's": -0.02, "change_in_the_work_function_eV": -0.11, "adatom's_rough_share_of_the_motion_along_the_path": 0.35, "atoms_around_the_adatom_A": "W 0.00 0.00 0.00; Ti -1.15 -0.66 -1.91; Ti 2.01 -0.46 -1.45; Ti 0.60 1.97 -1.45; Ti 0.43 -2.84 -1.27; Ti -2.24 1.79 -1.27; Ti 0.58 0.34 -3.68"}, "saddle of the exchange": {"energy_over_the_lowest_site_eV": 0.214, "nearest_neighbours_A": "1 Ti at 2.39, 1 Ti at 2.41, 1 Ti at 2.51, 1 Ti at 2.55", "height_over_the_clean_slab's_outermost_atom_A": 1.25, "most_displaced_atom_of_the_slab": "Ti, by 0.53 Å", "adatom's_Hirshfeld_moment_muB_along_the_top_layer's": 0.02, "change_in_the_work_function_eV": -0.09, "adatom's_rough_share_of_the_motion_along_the_path": 0.17, "atoms_around_the_adatom_A": "W 0.00 0.00 0.00; Ti 0.86 1.60 -1.54; Ti -1.14 -1.70 -1.28; Ti 1.92 -1.25 -1.04; Ti -1.96 1.02 -1.26; Ti 0.36 -0.43 -3.19; Ti 3.70 1.33 -1.20; Ti -0.94 3.86 -1.22"}, "end of the exchange": {"energy_over_the_lowest_site_eV": -1.399, "place": "in the place of the atom that it pushed out", "nearest_neighbours_A": "1 Ti at 2.34, 1 Ti at 2.51, 2 Ti at 2.70, 2 Ti at 2.79", "height_over_the_clean_slab's_outermost_atom_A": -0.31, "most_displaced_atom_of_the_slab": "Ti, by 1.94 Å, with its neighbours 1 W at 2.34, 2 Ti at 2.76 Å", "adatom's_Hirshfeld_moment_muB_along_the_top_layer's": 0.02, "change_in_the_work_function_eV": -0.4, "atoms_around_the_adatom_A": "W 0.00 0.00 0.00; Ti -1.02 -0.59 2.02; Ti 1.46 0.84 -1.86; Ti -0.26 -1.87 -1.92; Ti -1.75 0.71 -1.92; Ti -1.65 2.21 0.42; Ti 1.09 -2.53 0.42; Ti 2.82 -0.08 0.43; Ti 1.34 2.48 0.43; Ti -3.07 -0.19 0.22; Ti -1.70 -2.56 0.22; Ti 2.64 -1.77 -1.72; Ti -0.22 3.17 -1.72; Ti -0.23 -0.13 -4.11"}}, "in_the_other_searches": {"r²SCAN+rVV10": {"lowest site": {"place": "a bridge", "nearest_neighbours_A": "2 Ti at 2.41, 1 Ti at 2.75", "size_of_the_adatom's_moment_muB": 1.24}, "saddle of the easiest hop": {"place": "0.7 Å from an hcp hollow (above an atom of the second layer)", "nearest_neighbours_A": "1 Ti at 2.30, 2 Ti at 2.62", "size_of_the_adatom's_moment_muB": 1.14}}, "RPBE": {"lowest site": {"place": "a bridge", "nearest_neighbours_A": "2 Ti at 2.42, 1 Ti at 2.70, 1 Ti at 2.86", "size_of_the_adatom's_moment_muB": 0.21}, "saddle of the easiest hop": {"place": "0.5 Å from an hcp hollow (above an atom of the second layer)", "nearest_neighbours_A": "1 Ti at 2.36, 2 Ti at 2.56", "size_of_the_adatom's_moment_muB": 0.16}}}, "clean_surface": {"work_function_eV": {"PBEsol": 4.32, "r²SCAN+rVV10": 3.99, "RPBE": 3.9}, "top_layer's_d_band_centre_from_the_Fermi_level_eV": {"PBEsol": {"Ti": 1.0}}, "largest_Hirshfeld_moment_of_an_atom_muB": {"PBEsol": 0.96, "r²SCAN+rVV10": 1.79, "RPBE": 1.29}}, "free_atom": {"moment_muB": {"PBEsol": 6.0, "r²SCAN+rVV10": 6.0, "RPBE": 6.0}, "note": "Each is that method's lowest state, while the real atom has 4 unpaired electrons (by ASE's table)."}, "notes_on_the_results": {"doubts": ["The methods give the adatom unlike spins at its lowest site, with 0.0 μB in PBEsol, 1.2 μB in r²SCAN+rVV10 and 0.2 μB in RPBE."]}, "run_times": ["r²SCAN+rVV10 relaxation of a bulk metal in the DFT code (2 atoms): 12 s on 8 vCPUs (AMD EPYC).", "r²SCAN+rVV10 relaxation of a clean slab (64 atoms): 1,279 s on 16 vCPUs (AMD EPYC).", "PBEsol relaxation of a bulk metal in the DFT code (2 atoms): 9 s on 8 vCPUs (AMD EPYC).", "PBEsol relaxation of a clean slab, 2 runs (64 atoms): 198 to 761 s each on 16 vCPUs (Intel Xeon).", "search for sites and paths on the learned potential PET-MAD-S v1.6.0 (65 atoms): 274 s on 8 vCPUs (Intel Xeon).", "PBEsol single points that steer the search in the DFT code, 5 runs (65 atoms): 36 to 69 s each on one H100.", "search for sites and paths on the learned potential PET-MAD-S v1.6.0, corrected to the DFT points so far, 10 runs (65 atoms): 133 to 454 s each on 8 vCPUs (AMD EPYC, Intel Xeon).", "PBEsol points that settle a minimum, and its search for lower states, in the DFT code, 2 runs (65 atoms): 61 to 74 s each on one H100.", "PBEsol points that settle a saddle, and its search for lower states, in the DFT code, 5 runs (65 atoms): 63 to 125 s each on one H100.", "PBEsol single point of a clean slab, with the search for lower states, in the DFT code (64 atoms): 984 s on 16 vCPUs (AMD EPYC 9755).", "PBEsol states of a free atom in the DFT code (1 atoms): 13 s on 8 vCPUs (AMD EPYC).", "r²SCAN+rVV10 single point of a clean slab, with the search for lower states, in the DFT code (64 atoms): 463 s on 16 vCPUs (AMD EPYC).", "r²SCAN+rVV10 states of a free atom in the DFT code (1 atoms): 31 s on 8 vCPUs (AMD EPYC).", "r²SCAN+rVV10 points that settle a minimum, and its search for lower states, in the DFT code, 3 runs (65 atoms): 60 to 88 s each on one H100.", "r²SCAN+rVV10 points that settle a saddle, and its search for lower states, in the DFT code, 4 runs (65 atoms): 77 to 121 s each on one H100.", "r²SCAN+rVV10 single points that steer the search in the DFT code, 3 runs (65 atoms): 18 to 60 s each on one H100.", "RPBE relaxation of a bulk metal in the DFT code (2 atoms): 9 s on 8 vCPUs (AMD EPYC).", "RPBE relaxation of a clean slab, 2 runs (64 atoms): 195 to 349 s each on 16 vCPUs (AMD EPYC, AMD EPYC 9755).", "RPBE single point of a clean slab, with the search for lower states, in the DFT code (64 atoms): 366 s on 16 vCPUs (AMD EPYC).", "RPBE states of a free atom in the DFT code (1 atoms): 13 s on 8 vCPUs (AMD EPYC).", "RPBE points that settle a minimum, and its search for lower states, in the DFT code, 2 runs (65 atoms): 45 to 47 s each on one H100.", "RPBE points that settle a saddle, and its search for lower states, in the DFT code, 5 runs (65 atoms): 50 to 68 s each on one H100.", "RPBE single points that steer the search in the DFT code, 2 runs (65 atoms): 17 to 32 s each on one H100."]}